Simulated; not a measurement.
{"formula": "CaMg2Cl6·12H2O", "space_group": "R-3", "property": "electric field gradients and quadrupole couplings", "method": {"name": "r²SCAN+rVV10", "program": "dft", "known_error": "In our tests on 74 crystals, 83 quadrupole couplings of various elements lay typically 10% from the measured ones, and within 25% four times in five, though small ones can be far off."}, "notes": ["The gradients are for atoms at rest. Vzz is the tensor's principal value of largest size. A coupling is the size of eQVzz/h, for the isotope's tabulated quadrupole moment Q (Stone, IAEA, INDC(NDS)-0833, 2021). A site's number counts its element's sites in the structure's order.", "Our tests had no ²H. Where water or a CH₃, NH₃ or NH₄ group turns, a measured coupling is an average, and can be far smaller.", "The remaining notes are on the crystal's structure and ground state.", "In a crystal of molecules, the gap in r²SCAN+rVV10 was typically 35 to 45% narrower than by G₀W₀ in our tests."], "values": {"sites": {"Ca": {"Vzz_1e21_V_per_m2": -0.24, "asymmetry": 0.0, "isotope": "43Ca", "quadrupole_coupling_size_MHz": 0.237, "highest_NQR_line_MHz": 0.051}, "Mg": {"Vzz_1e21_V_per_m2": -0.102, "asymmetry": 0.0, "isotope": "25Mg", "quadrupole_coupling_size_MHz": 0.492, "highest_NQR_line_MHz": 0.148}, "O1": {"Vzz_1e21_V_per_m2": -16.2, "asymmetry": 0.71, "isotope": "17O", "quadrupole_coupling_size_MHz": 10.0, "highest_NQR_line_MHz": 2.78}, "O2": {"Vzz_1e21_V_per_m2": -14.6, "asymmetry": 0.73, "isotope": "17O", "quadrupole_coupling_size_MHz": 9.05, "highest_NQR_line_MHz": 2.5}, "H1": {"Vzz_1e21_V_per_m2": 4.02, "asymmetry": 0.13, "isotope": "2H", "quadrupole_coupling_size_MHz": 0.278, "highest_NQR_line_MHz": 0.217}, "H2": {"Vzz_1e21_V_per_m2": 3.61, "asymmetry": 0.14, "isotope": "2H", "quadrupole_coupling_size_MHz": 0.25, "highest_NQR_line_MHz": 0.196}, "H3": {"Vzz_1e21_V_per_m2": 3.78, "asymmetry": 0.13, "isotope": "2H", "quadrupole_coupling_size_MHz": 0.261, "highest_NQR_line_MHz": 0.204}, "H4": {"Vzz_1e21_V_per_m2": 4.2, "asymmetry": 0.13, "isotope": "2H", "quadrupole_coupling_size_MHz": 0.29, "highest_NQR_line_MHz": 0.227}, "Cl": {"Vzz_1e21_V_per_m2": -1.51, "asymmetry": 0.3, "Vzz_axis": "at 33° to the line to its nearest atom, an H", "isotope": "35Cl", "quadrupole_coupling_size_MHz": 2.97, "highest_NQR_line_MHz": 1.51}}}, "structure": {"cell": {"a": 9.974, "c": 17.177}, "sites": [["Ca", "3a", 0, 0, 0], ["Mg", "6c", 0, 0, 0.324], ["O", "18f", 0.0659, 0.1937, 0.3902], ["O", "18f", 0.0747, 0.1915, 0.7457], ["H", "18f", 0.0033, 0.7785, 0.5843], ["H", "18f", 0.0326, 0.1843, 0.7979], ["H", "18f", 0.0482, 0.5574, 0.4111], ["H", "18f", 0.0902, 0.8297, 0.4084], ["Cl", "18f", 0.0735, 0.8232, 0.0939]], "relaxed_in": "r²SCAN+rVV10", "starting_structure": "a measured one from the Crystallography Open Database"}, "ground_state": {"method": "r²SCAN+rVV10", "program": "dft", "energy_above_hull_meV_per_atom": 5, "magnetic_order": "none"}, "notes_on_the_results": {"notes": ["By Löwdin's projections, Cl's p orbital along the axis of Vzz holds 1.89 electrons, and the two across it 1.87 each on average. These counts move charge from anions to cations, so they compare only between sites with like neighbours, and to about 0.03 electron. In our tests an imbalance of under 0.2 electron followed the gradient poorly."]}, "run_times": {"this_property": ["r²SCAN+rVV10 single point with electric field gradients (45 atoms, 80 k-points): 13 s on 16 vCPUs (AMD EPYC).", "r²SCAN+rVV10 single point (45 atoms, 80 k-points): 14 s on 16 vCPUs (AMD EPYC).", "Together these used 7.2 vCPU-minutes."]}}